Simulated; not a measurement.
{"formula": "ScPt4", "space_group": "Imma", "property": "optical response and colour of a metal", "method": {"name": "r²SCAN", "program": "dft", "known_error": "In our tests on 21 metals, its reflectance near 633 nm missed the measured one by 4 percentage points in the median, but by 19 to 28 in copper, TiN and AuAl₂, and in an earlier test by 38 in VN."}, "notes": ["The spectrum is that of independent particles, without local fields or spin–orbit coupling. The free electrons' damping isn't calculated, but taken as 0.1 eV. The transitions between bands are smeared by 0.1 eV, and their lifetimes, which would smooth peaks and dips, are left out.", "A reflectance is a flat surface's at normal incidence, and the colour is that of its mirror reflection in daylight. They and ε are means over polarisations. The film is free-standing and has that mean ε, and the sunlight is AM1.5G. The sphere is far smaller than the wavelength, and a value for a range is a mean over photon energy.", "The lowest plasmon is taken as the first energy at which ε₁ rises through zero with an ε₂ under 2, or under 5 if that zero is sharp. The strongest peak of energy loss can lie far higher. Over 8 eV ε₁ often grazes zero, so the plasmon can be many eV wide, and another zero could have counted. Its energy hasn't been tested against measurement."], "values": {"unscreened_plasma_energy_of_free_electrons_eV": 4.3, "least_unscreened_plasma_energy_over_polarisations_eV": 3.01, "polarisation_of_plasmon_and_onset": "along b", "lowest_plasmon_eV": 11.29, "interband_onset_eV": null, "reflectance_percent": {"450 nm": 57, "550 nm": 59, "633 nm": 63, "650 nm": 64}, "permittivity_at_633_nm": {"ε1": -6.4, "ε2": 29}, "interband_ε2": {"0.5 eV": 65, "0.75 eV": 64, "1 eV": 50, "1.25 eV": 40, "1.5 eV": 36, "2 eV": 28, "3 eV": 18, "5 eV": 8.4}, "plasmonic_quality_−ε1/ε2_at_633_nm": 0.22, "colour_CIELAB": {"L*": 82, "a*": 1, "b*": 2, "C*": 3}, "sunlight_absorbed_by_an_opaque_piece_percent": 36, "daylight_through_a_10_nm_film_percent": 18, "width_of_hyperbolic_range_eV": 0.0, "absorption_of_a_small_sphere_in_water_um2_per_um3": {"400 to 700 nm": 12, "700 to 1350 nm": 3.8}, "mean_interband_ε2_from_800_to_2500_nm": 50}, "structure": {"cell": {"a": 4.111, "b": 5.563, "c": 13.993}, "sites": [["Sc", "4e", 0, 0.25, 0.3943], ["Pt", "4a", 0, 0, 0], ["Pt", "4e", 0, 0.25, 0.5996], ["Pt", "8h", 0, 0.0061, 0.8079]], "relaxed_in": "r²SCAN", "starting_structure": "a calculated one from the Alexandria database"}, "ground_state": {"method": "r²SCAN", "program": "dft", "energy_above_hull_meV_per_atom": 56, "magnetic_order": "none"}, "notes_on_the_results": {"notes": ["The free electrons' plasma energy is 4.30 eV (4.1 along a, 5.4 along b and 3.0 along c). The plasmon is given for light polarised along b, where the crystal conducts best. That polarisation's ε₁ first rises through zero at 1.42 eV, but with an ε₂ of 26 that is too damped to count as a plasmon. The lowest zero that is sharp, or has little loss, is the plasmon at 11.29 eV.", "For light polarised along b, the ε₂ of the transitions between bands is already over 1 at 0.3 eV, the lowest energy that is looked at, so no onset is given. A clear window, in which it stays under 1 just above the plasmon, is looked for only where the plasmon lies under 5 eV.", "At 633 nm, by axis, ε is −11 + 32i along a, −0.21 + 24i along b and −7.9 + 30i along c. Depending on the polarisation, it reflects 68% along a, 57% along b and 65% along c, a contrast of 11 points.", "The absorption of a small sphere of it in water has no strong, clear peak between 0.5 and 5 eV, but rises to 62 μm² per μm³ by 5 eV. The sphere's plasmon needs ε₁ near −3.5 and a small ε₂.", "From 2.09 eV to 2.74 eV, ε₁ is negative for one polarisation and positive for another, and that is the widest of several such stretches. But to count as hyperbolic it has to be larger in size than ε₂ in both, and no such range is 0.05 eV wide. Within that stretch it comes nearest at 2.32 eV, where ε is −8.7 + 21i along a, 4.9 + 21i along b and −6.1 + 26i along c."]}, "run_times": {"this_property": ["r²SCAN single point with independent-particle optics (10 atoms, 384 k-points, 184 bands, k·p interpolation between the k-points): 3.8 min on 4 vCPUs (Intel Xeon)."]}}